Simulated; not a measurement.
{"formula": "MgIrSn4", "space_group": "I4/mcm", "property": "Mössbauer parameters", "of": {"nucleus": "193Ir"}, "method": {"name": "r²SCAN", "program": "dft", "known_error": "These runs use's own PAW data, which differ from the ground state's."}, "notes": ["Spin–orbit coupling is left out, which can move the gradients at and beside Ir and Sn. In our tests it moved some heavy elements' by next to nothing, and Bi's in Bi₂Se₃ by over half.", "The remaining notes are on the crystal's structure and ground state.", "r²SCAN puts grey tin, the reference for Sn, about 0.1 eV per atom too far below white tin, the metal (against the real difference in Mehl et al., arXiv:2010.07168). So a metal's formation energy can be about 0.1 eV too high for each Sn atom, as our fit to measured intermetallics also finds, with a wide scatter. That changes its energy above the hull only where elemental Sn is a competing phase."], "structure": {"cell": {"a": 6.77, "c": 11.707}, "sites": [["Mg", "4c", 0, 0, 0], ["Ir", "4a", 0, 0, 0.25], ["Sn", "16l", 0.1552, 0.6552, 0.14]], "relaxed_in": "r²SCAN", "starting_structure": "a calculated one, made by putting other elements into a structure from the Materials Project or the Crystallography Open Database and relaxing it with the learned potential PET-OMat"}, "values": {"sites": {"Ir": {"isomer_shift_mm_per_s": -0.95, "quadrupole_splitting_mm_per_s": -0.46, "Vzz_1e21_V_per_m2": -3.01, "asymmetry": 0, "Vzz_axis": "along c (towards a neighbouring Mg)"}}}, "ground_state": {"method": "r²SCAN", "program": "dft", "energy_above_hull_meV_per_atom": 88, "magnetic_order": "none"}, "notes_on_the_results": {"notes": ["The parameters are for atoms at rest. Velocities are for the γ ray of 73 keV. The splitting has the sign of eQVzz, for the ground level's tabulated quadrupole moment Q of +751 mb (Stone, IAEA, INDC(NDS)-0833, 2021).", "At Ir, a coarser mesh of k-points changes the quadrupole splitting by 0.09 mm/s.", "By Löwdin's projections in the DFT code, Ir's d orbitals hold 8.21 electrons, and dxy + dx²−y² − (dxz + dyz)/2 − dz² is −0.19, with z along the axis of Vzz. These counts move charge from anions to cations, so they compare only between sites with like neighbours, and to about 0.03 electron. A positive imbalance makes Vzz more positive, but uneven p orbitals, which aren't counted, often outweigh it.", "The isomer shift is against Ir metal, from the density at the nucleus by a straight line that is fitted to the measured shifts of 7 sites. So few sites make the known error itself unsure, and five of them are complex ions, which we calculated in salts of our own choice."]}, "run_times": {"this_property": ["r²SCAN single point with electric field gradients (12 atoms, 800 k-points): 31 s on 4 vCPUs (Intel Xeon).", "r²SCAN single point with electric field gradients on a coarser k-mesh as a check (12 atoms, 432 k-points): 28 s on 4 vCPUs (Intel Xeon).", "r²SCAN single point (12 atoms, 432 k-points): 74 s on 4 vCPUs (Intel Xeon).", "Together these used 8.9 vCPU-minutes."]}}